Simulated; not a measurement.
{"formula": "LaNiGa", "space_group": "P2_1/c", "property": "orbital make-up of the electronic states", "method": {"name": "r²SCAN, with Löwdin's projections of the states", "program": "our DFT code", "known_error": "In our tests on 61 crystals, our DFT code and VASP agreed within 0.05 eV on a centre and 1 point on a share nine times in ten, but another choice of orbitals often changes a share by 10 to 60% of itself, and typically moves a centre by 0.1 eV, or by 0.3 for an early metal's d and 0.7 for a metal's p."}, "notes": ["Our DFT code projects the states on free atoms' orbitals, made orthogonal by Löwdin's method, and our own script averages over energy, so counts and shares are approximate.", "A shell's centre is the mean energy of the middle 80% of its filled states, over all its element's atoms, and its marks are the means around their 10% and 90% points. Its count includes its share of the bonds, so a formally empty shell has one too.", "Energies are from the Fermi level, and states are counted down to −12 eV, or −17 for La 5d, Ga 4s and Ga 4p. A shell may have gaps between its marks, so its centre is a mean and needn't be a level. Weight in a distant band can pull a mark far out, and the centre too.", "Densities of states are of both spins, and are converged to about 5%, except beside narrow peaks and in dips. Those at the Fermi level are averaged over about 0.1 eV, so beside a steep edge they take in its tail.", "The rest of the states lies in shells that aren't named, such as most elements' outer s, or in no orbital, as between the atoms. Most metals' empty p shells aren't projected on, so their neighbours' counts and shares take in part of that weight.", "The d shell of La is wide enough to take in part of the neighbours' states, so its weight in the filled states and at the Fermi level can be too high.", "The f shell of La is empty in the free atom, so its count is mixed in from other states, and its weight in the filled states and at the Fermi level depends much on the projection."], "caution": "The crystal's structure or ground state is in some doubt; see the notes after the results.", "structure": {"cell": {"a": 5.987, "b": 6.379, "c": 7.963, "beta": 124.98}, "sites": [["La", "4e", 0.2043, 0.1395, 0.4104], ["Ni", "4e", 0.3672, 0.6087, 0.3338], ["Ga", "4e", 0.2749, 0.6334, 0.5879]], "relaxed_in": "r²SCAN", "starting_structure": "a calculated one from the Materials Project"}, "values": {"filled_shells": {"La 5d": {"electrons_per_atom": 2.2, "centre_eV": -2.31, "lower_mark_eV": -6.0, "upper_mark_eV": -0.4}, "La 4f": {"electrons_per_atom": 0.2, "centre_eV": -1.56, "lower_mark_eV": -3.6, "upper_mark_eV": -0.3}, "Ni 3d": {"electrons_per_atom": 8.8, "centre_eV": -2.11, "lower_mark_eV": -3.0, "upper_mark_eV": -1.2}, "Ga 4s": {"electrons_per_atom": 1.2, "centre_eV": -6.53, "lower_mark_eV": -7.6, "upper_mark_eV": -3.4}, "Ga 4p": {"electrons_per_atom": 2.3, "centre_eV": -2.14, "lower_mark_eV": -4.3, "upper_mark_eV": -0.4}}, "states_at_the_fermi_level_per_eV_per_atom": 0.46, "mean_states_per_eV_per_atom_in_ranges_from_the_fermi_level": {"−1.5 to 0 eV": 0.67, "−0.3 to 0 eV": 0.52, "0 to 0.3 eV": 0.56, "0 to 1.5 eV": 0.68}, "shares_at_the_fermi_level_percent": {"La 5d": 41, "Ga 4p": 23, "Ni 3d": 20, "La 4f": 5, "Ga 4s": 2, "the rest": 10}, "states_at_the_fermi_level_per_eV_per_atom_of_its_element": {"La 5d": 0.56, "La 4f": 0.07, "Ni 3d": 0.27, "Ga 4s": 0.028, "Ga 4p": 0.32}}, "ground_state": {"method": "r²SCAN", "program": "our DFT code", "energy_above_hull_meV_per_atom": 0, "magnetic_order": "none"}, "notes_on_the_results": {"notes": ["Within 1.5 eV of the Fermi level the density of states, per eV and atom and averaged over about 0.1 eV, is highest (0.99) at +0.85 eV. It stays above half of that from +0.08 to +1.43 eV. Within 1.5 eV of the Fermi level it is lowest (0.44) at −0.05 eV.", "The remaining notes are on the crystal's structure and ground state.", "Learned potentials relaxed some other structures of this formula and put them higher, and DFT didn't calculate them, so one may still be lower."]}, "run_times": {"this_property": ["Our DFT code, r²SCAN single point with density of states (12 atoms, 6×6×6 k-mesh, 1,210-point k-mesh for the density of states): 59 s on 16 vCPUs (AMD EPYC)."]}}